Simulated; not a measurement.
{"formula": "Sr4Ti3MoO12", "space_group": "C2/m", "property": "altermagnetism and spin splitting", "method": {"name": "r²SCAN+U (U = 1.4 eV on Ti and 2.7 eV on Mo)", "program": "dft", "known_error": "Its classing of a given order agreed with a second analysis for all 137 antiferromagnets in our tests, so it is as sure as the calculated order and structure."}, "notes": ["These values belong to the calculated collinear order, which may well not be the real one, and another order would have others.", "In the calculated order, spins are opposed in half of the Mo–Mo pairs at 6.82 Å and in half at 7.85 Å. The real crystal's pattern can be another.", "The remaining notes are on the crystal's structure and ground state.", "The gap in r²SCAN+U may be too narrow, but a U on Mo or W can also open a gap in a crystal that is really a metal.", "r²SCAN+U can choose the wrong magnetic order, or give one to a crystal that really has none.", "With a U, an order of the d orbitals can distort a crystal far more than it really does."], "structure": {"cell": {"a": 7.919, "b": 11.104, "c": 6.819, "beta": 125.48}, "sites": [["Sr", "2a", 0, 0, 0], ["Sr", "2b", 0, 0.5, 0], ["Sr", "4f", 0.25, 0.25, 0.5], ["Ti", "2c", 0, 0, 0.5], ["Ti", "4e", 0.25, 0.25, 0], ["Mo", "2d", 0, 0.5, 0.5], ["O", "4g", 0, 0.2405, 0], ["O", "4i", 0.2317, 0, 0.4801], ["O", "8j", 0.1159, 0.3739, 0.7519], ["O", "8j", 0.1356, 0.1261, 0.7519]], "relaxed_in": "r²SCAN+U (U = 1.4 eV on Ti and 2.7 eV on Mo)", "starting_structure": "a calculated one from the Alexandria database"}, "values": {"is_altermagnet": false, "largest_spin_moment_within_a_sphere_μB": 1.0}, "ground_state": {"method": "r²SCAN+U", "program": "dft", "energy_above_hull_meV_per_atom": 7, "magnetic_order": "antiferromagnetic"}, "notes_on_the_results": {"notes": ["It isn't an altermagnet, since a translation takes one spin's atoms to the other's, which makes the two spins' bands the same at every k-point. None of the orders that were searched is one.", "The remaining notes are on the crystal's structure and ground state.", "The crystal's relaxation began in space group Im-3m with 20 atoms in the primitive cell, and didn't keep that symmetry."]}}